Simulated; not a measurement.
{"formula": "CdTeF6", "space_group": "R-3", "property": "Bader charges", "method": {"name": "r²SCAN, with Bader's analysis of the density", "program": "our DFT code", "known_error": "In our tests on over 100 crystals, our DFT code's and VASP's mean charges of an element differed by 0.01 e in the median, and by about 0.3 e at most, in perchlorates, where our DFT code's match a calculation with all the electrons."}, "notes": ["A Bader charge is not an oxidation state: in a salt it's usually smaller, and in an alloy it also counts how the atoms share the space.", "Our own script averages the atoms' charges, and gives any maximum of the density on a bond between two like atoms of a non-metal or metalloid to those atoms.", "The values leave out spin–orbit coupling.", "The remaining notes are on the crystal's structure and ground state.", "The gap of a halide in r²SCAN is typically 25 to 35% too narrow, by our tests."], "values": {"mean_charges_e": {"Cd": 1.56, "Te": 2.8, "F": -0.73}, "mean_basin_volumes_Å3": {"Cd": 14.6, "Te": 13.1, "F": 16.8}}, "structure": {"cell": {"a": 5.421, "c": 15.376}, "sites": [["Cd", "3a", 0, 0, 0], ["Te", "3b", 0, 0, 0.5], ["F", "18f", 0.0121, 0.3694, 0.2462]], "relaxed_in": "r²SCAN", "starting_structure": "a calculated one, made by putting other elements into a structure from the Materials Project or the Crystallography Open Database and relaxing it with the learned potential PET-OMat"}, "ground_state": {"method": "r²SCAN", "program": "our DFT code", "energy_above_hull_meV_per_atom": 107, "magnetic_order": "none"}, "run_times": {"this_property": ["Our DFT code, r²SCAN single point with Bader charges (8 atoms, 7×7×7 k-mesh): 16 s on 4 vCPUs (Intel Xeon)."]}}